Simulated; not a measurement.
{"formula": "Mg2CoRh5B2", "space_group": "P4/mbm", "property": "surface energy and work function", "of": {"face": "(1 1 0)", "termination": "half a plane of Co, with MgRh2 at 0.96 Å beneath it as cut"}, "method": {"name": "r²SCAN on a slab", "program": "dft", "known_error": "In our r²SCAN tests on four faces of Fe and Ni, work functions were 0.25 to 1.0 eV too low, and Fe's mean surface energy matched measurement; other magnets' are untested."}, "notes": ["The slab was started in the crystal's magnetic order, and no other was tried at the face.", "The surface stress is rough: in our test on one face of a metal, it went from 0.8 to 1.9 N/m with the mesh and the thickness.", "The moments are sizes, for each element's outermost atoms, however deep those lie. Each is within a sphere whose radius is about 0.4 of its atom's shortest bond, so a change in that bond at the face changes the value by that alone.", "The cut leaves half of one plane on each side, and a face that ends in a whole plane can have very different values.", "The cut breaks 20.9 Co–Rh (2.56 Å), 20.9 Mg–Rh (2.79 Å), 10.5 Rh–Rh (2.98 Å) and 5.2 Mg–B (2.60 Å) bonds per nm², for the two new faces together.", "The slab is bare and stoichiometric. A learned potential (PET-OMat) chose its cut and starting positions, from which r²SCAN relaxed it. A reconstruction may have been missed, and no other thickness was tried.", "The remaining notes are on the crystal's structure and ground state.", "r²SCAN can give a metal moments that are too large, or that the real one lacks, and can choose the wrong order."], "caution": "Some of these results are doubtful; see the notes after them.", "values": {"surface_energy_J_per_m2": 2.09, "work_function_eV": 4.4, "tensile_surface_stress_averaged_over_directions_N_per_m": 1.9, "outer_atoms_move_out_from_slab_middle_A": {"Co": -0.1}, "moment_within_spheres_of_topmost_atoms_μB": {"Co": 2.27}, "their_moment_within_spheres_in_the_crystal_μB": {"Co": 2.32}}, "structure": {"cell": {"a": 9.312, "c": 2.901}, "sites": [["Mg", "4g", 0.1761, 0.6761, 0], ["Co", "2a", 0, 0, 0], ["Rh", "2c", 0, 0.5, 0.5], ["Rh", "8j", 0.0712, 0.2151, 0.5], ["B", "4g", 0.3734, 0.8734, 0]], "relaxed_in": "r²SCAN", "starting_structure": "a calculated one from the Materials Cloud three-dimensional crystals database, as copied in the data set Massive Atomic Diversity", "slab": {"atoms": 40, "thickness_A": 13.2, "surface_cell": {"a": 2.9, "b": 13.17, "gamma": 90.0}}}, "ground_state": {"method": "r²SCAN", "program": "dft", "energy_above_hull_meV_per_atom": 0, "magnetic_order": "ferromagnetic"}, "notes_on_the_results": {"notes": ["The final run, on a finer mesh than the relaxation's, leaves forces of up to 0.13 eV/Å, so the moves are rough.", "Another cut of this face gives 2.1 J/m², as the mean of its two sides."]}, "run_times": {"this_property": ["The learned potential PET-OMat, first guess at the structure, which DFT may not use (20 atoms): 11 s on 4 vCPUs (AMD EPYC).", "The learned potential PET-OMat, screening and relaxations of candidate slabs, 4 runs: from 48 s (at most 109 atoms, 2 faces) to 2.5 min (at most 96 atoms, 7 faces) on 16 vCPUs, summing to 5.7 min.", "r²SCAN relaxation in a fixed cell, 6 runs (spin-polarised, cell with vacuum): from 1.9 min (40 atoms, 39 k-points, 5 steps) to 6.5 min (60 atoms, 26 k-points, 5 steps) on 16 vCPUs (AMD EPYC), summing to 23 min.", "r²SCAN single point, 9 runs (spin-polarised): from 61 s (20 atoms, 950 k-points) to 5.9 min (60 atoms, 57 k-points, cell with vacuum) on 16 vCPUs (AMD EPYC), summing to 29 min.", "Together these used 15 vCPU-hours.", "These runs were for 6 cuts of its faces together."]}}